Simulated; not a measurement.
{"formula": "ZrVAl", "space_group": "Imma", "property": "magnetocrystalline anisotropy and orbital moments", "method": {"name": "r²SCAN with spin–orbit coupling, in the projected form, by second variation, summed by tetrahedra, without the spins' canting", "program": "dft", "known_error": "On 20 ferromagnetic metals in our tests, given their measured structures and orders, it had the measured easy direction for 16 and the anisotropy constant within a factor of two for 10, but another order can reverse its sign. r²SCAN has no unique form for spins that can tilt. On 60 random magnets with small cells, in the DFT code but with smearing, older PAW data and coarser k-meshes, the spin–orbit part in its multicollinear form, which we trust less, differed from the projected form's by a median of 21%, and had the other sign for 6."}, "notes": ["The anisotropy is for 0 K, and includes the dipolar energy. We haven't tested the orbital moments against measurements.", "The remaining notes are on the crystal's structure and ground state.", "r²SCAN can give a metal moments that are too large, or that the real one lacks, and can choose the wrong order.", "r²SCAN's large moments on V made several metals' volumes over 5% too large in our tests."], "caution": "The crystal's structure or ground state is in some doubt; see the notes after the results.", "structure": {"cell": {"a": 5.261, "b": 5.375, "c": 7.592}, "sites": [["Zr", "4e", 0, 0.25, 0.6147], ["V", "4c", 0.25, 0.25, 0.25], ["Al", "4a", 0, 0, 0]], "relaxed_in": "r²SCAN", "starting_structure": "a calculated one from the Alexandria database"}, "values": {"anisotropy_constant_MJ_per_m3": 0.2, "anisotropy_energy_meV_per_magnetic_atom": 0.066, "easy_axis": "b", "hard_axis": "a", "direction_is_clear_of_the_k_point_error": true, "spin_magnetisation_T": 0.07, "orbital_moments_μB": {"spins along b": {"Zr": -0.011, "V": -0.033}, "spins along c": {"Zr": -0.009, "V": -0.034}}}, "ground_state": {"method": "r²SCAN", "program": "dft", "energy_above_hull_meV_per_atom": 37, "magnetic_order": "ferrimagnetic"}, "notes_on_the_results": {"notes": ["In the calculated order, spins are opposed in all of the V–V pairs at 2.63 Å. The real crystal's pattern can be another.", "Spin–orbit coupling is added to the collinear state by second variation. In r²SCAN the spin moments within atomic spheres are Zr 0.20, V ±1.82 μB.", "The easiest direction is b. Spins along c cost 0.066 meV per magnetic atom more, and along a, the hardest, 0.069. The barrier between the first two is K = 0.198 MJ/m³, to within about 0.007 from the k-points and how they are summed.", "In meV per magnetic atom, the energy along c less that along b is made of +0.063 from spin–orbit coupling in second variation with smearing, +0.005 from removing the smearing and −0.002 from the dipolar fields between the atoms (without a sample's shape). Half the change in each element's spin–orbit energy is Zr +0.078, V −0.012, Al −0.003. That splits what two elements cause together equally between them, and would add up to the first part if second order were exact.", "Orbital moments are means over a site's atoms, projected on orthogonalised (Löwdin) atomic orbitals, in second variation, and positive where parallel to the atom's spin.", "The anisotropy field 2|K|/M would be 6.9 T and the hardness 6.90, but no field, magnetic hardness or energy product is given as a value where μ₀M is under 0.2 T.", "The dipolar part is summed over the spin density of the run without spin–orbit coupling. It leaves out each atom's field on itself, taking an atom to be all the points that lie nearest to it. With touching spheres as the atoms, it would be +0.000 meV per magnetic atom, in place of −0.002.", "In its projected form, r²SCAN sees the spin density only along the direction that is being tested, so a tilt of the spins away from that direction has no exchange field. Symmetry lets the spins cant when they lie along some of these directions. The projected form leaves out the energy of that canting, which can exceed the whole anisotropy, and reverse its sign.", "The finest k-mesh has 1,960 points. The directions' energies are summed on it by tetrahedra, which have no smearing but converge more slowly with the k-mesh. The density, the spin and orbital moments and the elements' shares have a Gaussian smearing of 0.1 eV. The PAW data and the cutoff, of 429 eV, are the defaults of the DFT code.", "The remaining notes are on the crystal's structure and ground state.", "In its magnetic order, a distortion shifts atoms by up to 0.01 Å, which is averaged out in the structure that is given."]}, "run_times": {"this_property": ["r²SCAN single point (12 atoms, 245 k-points, spin-polarised): 22 s on 4 vCPUs (Intel Xeon).", "NumPy and SciPy, dipolar sum over the spin density: 4 s on 4 vCPUs (Intel Xeon).", "r²SCAN single point with force-theorem magnetic anisotropy, continued from the converged state (12 atoms, 245 k-points, 1,960-point k-mesh for the non-self-consistent bands, spin-polarised): 4.6 min on 4 vCPUs (Intel Xeon).", "Together these used 20 vCPU-minutes."]}}